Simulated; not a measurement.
{"formula": "CsHgCl3", "space_group": "Pm-3m", "property": "band gap", "method": {"name": "HSE06, without phonons or spin–orbit coupling, but for the values that name the coupling", "program": "dft"}, "notes": ["The change that spin–orbit coupling makes to the gap is from HSE06 made self-consistent with it.", "The remaining notes are on the crystal's structure and ground state.", "A real form can lie above another if it is made at high pressure or temperature. DFT can also misrank two forms, as r²SCAN puts rutile above anatase, and hcp Co above bcc."], "caution": "The crystal's structure or ground state is in some doubt; see the notes after the results.", "structure": {"cell": {"a": 5.281}, "sites": [["Cs", "1a", 0, 0, 0], ["Hg", "1b", 0.5, 0.5, 0.5], ["Cl", "3c", 0, 0.5, 0.5]], "relaxed_in": "r²SCAN+rVV10", "starting_structure": "a calculated one from the Materials Project"}, "values": {"band_gap_eV": 0.5, "gap_type": "indirect", "valence_top_at": "R", "conduction_bottom_at": "Γ", "least_direct_gap_eV": 2.02, "least_direct_gap_at": "Γ", "band_gap_with_spin_orbit_eV": 0.45, "least_direct_gap_with_spin_orbit_eV": 1.95}, "ground_state": {"method": "r²SCAN+rVV10", "program": "dft", "energy_above_hull_meV_per_atom": 7, "band_gap_eV": 0.0, "band_gap_with_spin_orbit_eV": 0.0, "magnetic_order": "none"}, "notes_on_the_results": {"notes": ["The structure was relaxed as a metal's, since r²SCAN+rVV10 leaves it no gap.", "The remaining notes are on the crystal's structure and ground state.", "The crystal lies 7 meV per atom above another structure of this formula, one from the Materials Project in space group P3_2.", "The ground state's bands, in r²SCAN+rVV10, touch or overlap only slightly, and that functional can close a real gap."], "on_the_method": {"known_error": "In our tests on 27 semiconductors to which it gave under 1 eV, HSE06 missed the measured gap by 0.2 eV on average."}}, "run_times": {"this_property": ["HSE06 single point with band energies (5 atoms, 5×5×5 k-mesh, bands at 2 k-points): 14 s on 16 vCPUs (AMD EPYC).", "HSE06 single point (5 atoms, 32 k-points): 6 s on 16 vCPUs (AMD EPYC).", "HSE06+SOC single point (5 atoms, 32 k-points): 24 s on 16 vCPUs (AMD EPYC).", "Together these used 12 vCPU-minutes."]}}